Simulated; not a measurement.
{"material": "amorphous Ga₀.₈Ta₀.₂O₁.₇ on monolayer WS₂", "family": "amorphous insulators on monolayer channels", "design": {"channel": "WS2", "host": "Ga", "guest": "Ta", "share": 0.2, "nitrogen": 0}, "what": "one periodic stack of amorphous Ga₀.₈Ta₀.₂O₁.₇ and monolayer WS₂, with two interfaces", "formula": "Ga37Ta9W12H8O82S24", "method": "A stack is periodic, with one perfect trigonal prismatic sheet of 12 formula units between the two faces of a film of the insulator. The film was melted and quenched alone by the learned potential PET-MAD, with every mass set to 25 u, and four hydrogens on each face, which extra anions balance (two H₂O in an oxide). Restraints kept it within 21 Å, the anions apart, and each hydrogen on an anion near its face. That potential, with D3's dispersion, laid the sheet on the film and set the stack's height. Then r²SCAN+rVV10 relaxed its atoms for up to about eight steps at Γ, and r²SCAN at one other k-point lined up the sheet and the film's middle by the potentials at their atoms. The insulator's edges are medians over 6 cells of the glass alone, which PET-MAD quenched and r²SCAN relaxed. They are from PBE0 with 1/ε∞ of exact exchange, in one snapshot of PET-MAD's zero-point and 300 K vibrations. The sheet is cut from the 2H crystal, as r²SCAN+rVV10 relaxes that. Its edges are the free sheet's in HSE06, each moved as spin–orbit coupling moves r²SCAN's. The code is our DFT code, but for the crystal, the spin–orbit shifts and the glass's ε∞, which are VASP's.", "check_against_measurements": {"summary": "This method failed its check, against 20 barriers for holes by photoemission on MoS₂ and WS₂ of one or more layers. A change of insulator was 1.31 eV off (root mean square), where 0.5 was allowed and predicting no change gives 1.28. The values were 1.0 eV off, and the worst, one each of TiO₂ and ZnO, 2.5 eV. Three changes of channel on silica were 0.95 eV off, against 0.57. Six conduction edges by internal photoemission were from 0.4 eV too low to 1.4 eV too high. These figures are from before hydrogen was tethered to the anions in the melt. The channel's gap, which the barrier for electrons subtracts, is unchecked, as are the density, the permittivity and the bonds.", "properties": {}}, "caveats": ["The barriers rest on the dipoles of the film's faces, which the potential and the assumed amount of hydrogen set, and the standard errors leave that out. The potential feels no long-range field, and nothing keeps a film unpolarised. So a stack's barriers are for the film's middle, between faces whose own can differ by 2 eV. An insulator that is grown on a sheet may meet it quite differently, and its screening of the sheet's gap isn't included.", "A stack has a gap if r²SCAN gives it over 0.3 eV at its one k-point. The others are averaged in, and the mean is unsound if they are the majority.", "By our own rule, a cell is partly crystallised if its cations' strongest Bragg peak is over half a perfect crystal's. Glassy ones have 0.15 to 0.4 of it, and some lie between.", "The hybrid's gaps of these glasses can miss those of real films by about 2 eV either way. Silica's is 9.9 eV against a measured 8.9 (Afanas'ev and Stesmans, 2000).", "The quick quench leaves defects in some films, such as molecules of water, or silicon with under four anions."], "this_stack": {"electron_barrier_ev": 0.54, "hole_barrier_ev": 2.831, "r2scan_gap_at_one_k_point_ev": 2.204}, "mean_of_all_stacks": {"electron_barrier_ev": 0.358, "hole_barrier_ev": 3.028, "percent_with_a_gap": 100.0}, "partly_crystallised": false, "strongest_bragg_peak_of_the_cations": 0.176, "closest_pair_across_without_hydrogen": {"atoms": "S–O", "angstrom": 2.96}, "hydrogens_on_no_anion": 0, "oxygens_with_two_or_more_hydrogens": 0, "quench_ps": 15.3, "structure_from_learned_potential": {"lattice_angstrom": [[10.97, 0.0, 0.0], [-5.485, 9.5, 0.0], [0.0, 0.0, 27.136]], "sites_fractional": [["W", 0.1674, 0.6594, 0.0512], ["S", 0.8343, 0.3258, 0.9942], ["S", 0.8336, 0.3276, 0.1093], ["W", 0.334, 0.9934, 0.0509], ["S", 0.0011, 0.6593, 0.9935], ["S", 0.0015, 0.6603, 0.1087], ["W", 0.1673, 0.1591, 0.0522], ["S", 0.8337, 0.8266, 0.9936], ["S", 0.8339, 0.8254, 0.1091], ["W", 0.334, 0.4926, 0.052], ["S", 0.9984, 0.1586, 0.9961], ["S", 0.9994, 0.1593, 0.1096], ["W", 0.5004, 0.8255, 0.0506], ["S", 0.1676, 0.4917, 0.9946], ["S", 0.1676, 0.4944, 0.1096], ["W", 0.5003, 0.326, 0.0518], ["S", 0.1673, 0.994, 0.9937], ["S", 0.1676, 0.9923, 0.1089], ["W", 0.6673, 0.6592, 0.0513], ["S", 0.3331, 0.3258, 0.9945], ["S", 0.3336, 0.3261, 0.1096], ["W", 0.8326, 0.991, 0.052], ["S", 0.4997, 0.6579, 0.9937], ["S", 0.5009, 0.6607, 0.1088], ["W", 0.6671, 0.1603, 0.0518], ["S", 0.3341, 0.8261, 0.993], ["S", 0.3349, 0.8271, 0.1082], ["W", 0.8341, 0.4932, 0.0513], ["S", 0.5015, 0.1604, 0.9939], ["S", 0.4998, 0.1589, 0.109], ["W", 0.0006, 0.8262, 0.0512], ["S", 0.6667, 0.4921, 0.9938], ["S", 0.6676, 0.4931, 0.1091], ["W", 0.0002, 0.3273, 0.0523], ["S", 0.6686, 0.9947, 0.9942], ["S", 0.6652, 0.9908, 0.1081], ["O", 0.4039, 0.4848, 0.6837], ["O", 0.6652, 0.4955, 0.8251], ["Ga", 0.2051, 0.7039, 0.36], ["O", 0.0751, 0.6198, 0.3103], ["O", 0.0972, 0.9925, 0.8671], ["Ta", 0.3615, 0.0417, 0.4004], ["O", 0.1822, 0.7691, 0.8555], ["Ga", 0.3918, 0.138, 0.7502], ["O", 0.8339, 0.1917, 0.2993], ["O", 0.3705, 0.5917, 0.597], ["Ga", 0.9292, 0.9163, 0.8315], ["O", 0.7212, 0.3711, 0.2631], ["O", 0.3639, 0.1227, 0.6815], ["Ta", 0.4144, 0.8335, 0.8655], ["O", 0.7593, 0.5301, 0.4584], ["O", 0.2382, 0.519, 0.2482], ["O", 0.9406, 0.7894, 0.7888], ["Ta", 0.1156, 0.5727, 0.8475], ["O", 0.1827, 0.3084, 0.7414], ["O", 0.4061, 0.3267, 0.5952], ["O", 0.682, 0.8925, 0.5516], ["O", 0.3474, 0.1909, 0.3732], ["O", 0.6858, 0.9912, 0.3891], ["O", 0.5645, 0.1757, 0.4069], ["O", 0.3038, 0.6318, 0.877], ["Ga", 0.6044, 0.4492, 0.5859], ["Ga", 0.3502, 0.5612, 0.301], ["Ta", 0.866, 0.5228, 0.2986], ["Ga", 0.6982, 0.7218, 0.3185], ["O", 0.9259, 0.1526, 0.6836], ["Ga", 0.0727, 0.8694, 0.7379], ["Ga", 0.6559, 0.7539, 0.775], ["O", 0.4407, 0.8734, 0.6823], ["O", 0.5642, 0.0411, 0.2958], ["O", 0.4762, 0.3357, 0.7502], ["Ga", 0.388, 0.8895, 0.2907], ["O", 0.5693, 0.4353, 0.3893], ["O", 0.1679, 0.6622, 0.4222], ["Ga", 0.6921, 0.197, 0.2576], ["O", 0.7406, 0.8129, 0.837], ["O", 0.3093, 0.4512, 0.3546], ["Ga", 0.2425, 0.9656, 0.8442], ["Ga", 0.8397, 0.4582, 0.5015], ["O", 0.5807, 0.0911, 0.5213], ["O", 0.8241, 0.441, 0.3589], ["Ga", 0.3286, 0.1451, 0.6166], ["Ga", 0.7052, 0.0074, 0.3233], ["O", 0.5892, 0.8744, 0.8892], ["Ga", 0.0308, 0.076, 0.6459], ["O", 0.4652, 0.6125, 0.7714], ["O", 0.9436, 0.9558, 0.4137], ["O", 0.7754, 0.4227, 0.7392], ["O", 0.0251, 0.4228, 0.8918], ["Ga", 0.0901, 0.6901, 0.5572], ["O", 0.7045, 0.6369, 0.7379], ["Ga", 0.9971, 0.9115, 0.5648], ["Ga", 0.3043, 0.7622, 0.4652], ["Ta", 0.3585, 0.3624, 0.4022], ["O", 0.5407, 0.1007, 0.7381], ["O", 0.0097, 0.522, 0.5279], ["O", 0.9772, 0.5543, 0.2284], ["O", 0.4417, 0.4798, 0.4572], ["O", 0.603, 0.5969, 0.5615], ["O", 0.4, 0.9943, 0.8792], ["Ga", 0.8506, 0.0498, 0.5412], ["Ga", 0.9611, 0.2806, 0.632], ["O", 0.2857, 0.8215, 0.2364], ["Ta", 0.7609, 0.8987, 0.4292], ["Ga", 0.4778, 0.3777, 0.8164], ["O", 0.4578, 0.8337, 0.5836], ["O", 0.2344, 0.5892, 0.6912], ["O", 0.1709, 0.709, 0.6208], ["Ta", 0.5324, 0.7185, 0.5443], ["O", 0.2243, 0.004, 0.4476], ["Ga", 0.5384, 0.9313, 0.7443], ["O", 0.0458, 0.0062, 0.7082], ["O", 0.676, 0.7263, 0.3852], ["Ga", 0.6298, 0.5845, 0.4399], ["O", 0.6947, 0.1381, 0.1969], ["O", 0.9538, 0.7355, 0.5621], ["O", 0.0057, 0.1027, 0.8054], ["Ga", 0.0112, 0.1417, 0.7402], ["Ga", 0.6491, 0.1086, 0.4549], ["O", 0.1299, 0.258, 0.8994], ["Ga", 0.5617, 0.483, 0.705], ["O", 0.246, 0.8265, 0.521], ["O", 0.1319, 0.2825, 0.6233], ["Ga", 0.3184, 0.4208, 0.6215], ["O", 0.8173, 0.659, 0.3002], ["Ta", 0.8201, 0.5736, 0.781], ["O", 0.4336, 0.8398, 0.7986], ["O", 0.0077, 0.6862, 0.7182], ["O", 0.7807, 0.0477, 0.4744], ["Ga", 0.0757, 0.6088, 0.6757], ["O", 0.2883, 0.9072, 0.3468], ["O", 0.6537, 0.4527, 0.653], ["Ga", 0.6831, 0.2039, 0.5736], ["Ga", 0.1783, 0.1941, 0.8451], ["O", 0.4375, 0.0701, 0.5982], ["O", 0.1646, 0.5246, 0.7875], ["O", 0.2402, 0.9657, 0.7723], ["Ga", 0.1675, 0.6352, 0.2461], ["O", 0.9401, 0.5506, 0.8239], ["O", 0.3682, 0.7298, 0.3263], ["O", 0.7079, 0.3792, 0.5577], ["O", 0.8567, 0.2063, 0.5741], ["O", 0.003, 0.028, 0.5137], ["O", 0.19, 0.2464, 0.4358], ["O", 0.6909, 0.9126, 0.744], ["O", 0.53, 0.5904, 0.2842], ["O", 0.7347, 0.8849, 0.2907], ["O", 0.4112, 0.6992, 0.4935], ["O", 0.4385, 0.9408, 0.4419], ["O", 0.7778, 0.3057, 0.4587], ["Ga", 0.4172, 0.9478, 0.5477], ["O", 0.6786, 0.7516, 0.4773], ["Ga", 0.6959, 0.3753, 0.4103], ["O", 0.1469, 0.025, 0.6086], ["Ga", 0.4927, 0.0586, 0.6666], ["O", 0.896, 0.9767, 0.6008], ["Ga", 0.3482, 0.7258, 0.635], ["Ga", 0.7554, 0.369, 0.6755], ["O", 0.9398, 0.4294, 0.655], ["O", 0.3449, 0.1849, 0.8266], ["O", 0.3241, 0.4022, 0.8317], ["O", 0.6738, 0.1967, 0.6444], ["Ga", 0.0962, 0.0655, 0.4537], ["Ta", 0.2887, 0.5025, 0.7426], ["H", 0.5465, 0.6078, 0.2493], ["H", 0.9145, 0.1969, 0.283], ["H", 0.9356, 0.5089, 0.1976], ["H", 0.666, 0.0394, 0.197], ["H", 0.0624, 0.357, 0.8982], ["H", 0.6582, 0.8524, 0.8711], ["H", 0.3317, 0.4767, 0.8537], ["H", 0.07, 0.1791, 0.9201]]}, "structure_after_r2scan": {"lattice_angstrom": [[10.97, 0.0, 0.0], [-5.485, 9.5, 0.0], [0.0, 0.0, 27.136]], "sites_fractional": [["W", 0.1868, 0.6288, 0.0481], ["S", 0.8524, 0.2938, 0.9911], ["S", 0.854, 0.2974, 0.1065], ["W", 0.3532, 0.9623, 0.0481], ["S", 0.0197, 0.6293, 0.9905], ["S", 0.0204, 0.6284, 0.106], ["W", 0.1872, 0.1283, 0.0491], ["S", 0.8528, 0.7956, 0.991], ["S", 0.8529, 0.7932, 0.107], ["W", 0.353, 0.4617, 0.0488], ["S", 0.0176, 0.1255, 0.9931], ["S", 0.0202, 0.1288, 0.1072], ["W", 0.5197, 0.795, 0.0483], ["S", 0.1871, 0.4619, 0.9912], ["S", 0.1869, 0.4633, 0.1067], ["W", 0.5195, 0.295, 0.0485], ["S", 0.1863, 0.9622, 0.9906], ["S", 0.1873, 0.9614, 0.1066], ["W", 0.6863, 0.6282, 0.0486], ["S", 0.3524, 0.2947, 0.9906], ["S", 0.3537, 0.2954, 0.1067], ["W", 0.8519, 0.96, 0.05], ["S", 0.5196, 0.6281, 0.9905], ["S", 0.5198, 0.6287, 0.1064], ["W", 0.6864, 0.129, 0.0495], ["S", 0.3538, 0.7958, 0.9899], ["S", 0.3531, 0.7955, 0.1059], ["W", 0.8533, 0.462, 0.0481], ["S", 0.5214, 0.1294, 0.9907], ["S", 0.518, 0.1282, 0.1063], ["W", 0.02, 0.7956, 0.0486], ["S", 0.6861, 0.4617, 0.9905], ["S", 0.6865, 0.4614, 0.1063], ["W", 0.02, 0.2962, 0.0492], ["S", 0.6885, 0.9633, 0.9918], ["S", 0.6845, 0.9603, 0.1069], ["O", 0.3917, 0.4818, 0.6871], ["O", 0.6504, 0.5044, 0.8263], ["Ga", 0.2015, 0.7071, 0.3612], ["O", 0.0717, 0.6216, 0.3118], ["O", 0.0821, 0.0027, 0.8695], ["Ta", 0.3589, 0.0433, 0.4025], ["O", 0.1808, 0.7925, 0.8541], ["Ga", 0.3909, 0.1438, 0.7461], ["O", 0.8326, 0.1904, 0.2959], ["O", 0.3706, 0.5989, 0.5999], ["Ga", 0.9167, 0.9227, 0.8333], ["O", 0.7166, 0.3694, 0.2644], ["O", 0.3584, 0.1253, 0.6794], ["Ta", 0.4113, 0.8541, 0.8652], ["O", 0.7613, 0.5444, 0.4586], ["O", 0.2316, 0.5181, 0.2502], ["O", 0.9295, 0.8008, 0.7883], ["Ta", 0.1114, 0.5958, 0.8471], ["O", 0.1636, 0.3135, 0.7413], ["O", 0.402, 0.3357, 0.5964], ["O", 0.6744, 0.9027, 0.5514], ["O", 0.3473, 0.1944, 0.3755], ["O", 0.6808, 0.9911, 0.3867], ["O", 0.5623, 0.1806, 0.4102], ["O", 0.3018, 0.6506, 0.8727], ["Ga", 0.6002, 0.4593, 0.5881], ["Ga", 0.3449, 0.5618, 0.3026], ["Ta", 0.8618, 0.521, 0.2999], ["Ga", 0.6944, 0.7207, 0.3193], ["O", 0.914, 0.1579, 0.6829], ["Ga", 0.0691, 0.8828, 0.74], ["Ga", 0.6504, 0.7653, 0.7751], ["O", 0.4434, 0.8827, 0.6821], ["O", 0.5625, 0.0404, 0.2944], ["O", 0.4644, 0.3358, 0.7538], ["Ga", 0.3843, 0.8911, 0.2917], ["O", 0.5675, 0.4405, 0.3901], ["O", 0.1595, 0.6664, 0.4233], ["Ga", 0.6885, 0.1964, 0.2556], ["O", 0.7282, 0.8153, 0.8381], ["O", 0.3061, 0.4548, 0.357], ["Ga", 0.2397, 0.9917, 0.8486], ["Ga", 0.8393, 0.4742, 0.5029], ["O", 0.5794, 0.102, 0.5222], ["O", 0.8221, 0.4398, 0.3605], ["Ga", 0.3231, 0.1516, 0.6151], ["Ga", 0.7045, 0.0074, 0.3209], ["O", 0.5856, 0.8924, 0.8885], ["Ga", 0.0242, 0.085, 0.6465], ["O", 0.459, 0.641, 0.7681], ["O", 0.9379, 0.9618, 0.4134], ["O", 0.7697, 0.4358, 0.7411], ["O", 0.0246, 0.4589, 0.8957], ["Ga", 0.0876, 0.7, 0.5601], ["O", 0.6928, 0.6427, 0.7386], ["Ga", 0.9899, 0.9176, 0.5657], ["Ga", 0.2941, 0.7633, 0.4672], ["Ta", 0.3574, 0.3657, 0.4038], ["O", 0.5432, 0.1142, 0.7349], ["O", 0.0079, 0.5326, 0.5299], ["O", 0.9723, 0.5504, 0.23], ["O", 0.4406, 0.481, 0.4595], ["O", 0.6045, 0.6102, 0.5639], ["O", 0.3957, 0.0125, 0.882], ["Ga", 0.8453, 0.0572, 0.5413], ["Ga", 0.9544, 0.2892, 0.6327], ["O", 0.2803, 0.8217, 0.2377], ["Ta", 0.7552, 0.9053, 0.429], ["Ga", 0.4629, 0.3824, 0.8198], ["O", 0.4509, 0.8391, 0.5839], ["O", 0.2298, 0.5957, 0.6927], ["O", 0.1687, 0.7177, 0.6229], ["Ta", 0.5275, 0.7254, 0.545], ["O", 0.2177, 0.004, 0.4482], ["Ga", 0.5432, 0.9456, 0.7434], ["O", 0.0398, 0.0163, 0.7087], ["O", 0.6736, 0.7301, 0.386], ["Ga", 0.627, 0.5924, 0.4409], ["O", 0.6924, 0.1396, 0.1947], ["O", 0.9483, 0.7416, 0.5646], ["O", 0.9903, 0.1075, 0.8061], ["Ga", 0.9948, 0.1451, 0.7406], ["Ga", 0.6513, 0.123, 0.4576], ["O", 0.1163, 0.2857, 0.8962], ["Ga", 0.5514, 0.4844, 0.7076], ["O", 0.2404, 0.8338, 0.5224], ["O", 0.1249, 0.2902, 0.6242], ["Ga", 0.3114, 0.426, 0.6243], ["O", 0.8122, 0.6563, 0.3016], ["Ta", 0.8074, 0.584, 0.7835], ["O", 0.4367, 0.8713, 0.7988], ["O", 0.0109, 0.7019, 0.7198], ["O", 0.7781, 0.0578, 0.4737], ["Ga", 0.0735, 0.618, 0.6782], ["O", 0.2876, 0.9115, 0.3482], ["O", 0.6443, 0.4555, 0.6555], ["Ga", 0.6835, 0.2183, 0.5733], ["Ga", 0.1576, 0.2027, 0.8468], ["O", 0.4321, 0.0766, 0.5971], ["O", 0.1508, 0.5376, 0.7868], ["O", 0.2362, 0.9938, 0.7755], ["Ga", 0.1624, 0.6358, 0.2476], ["O", 0.9308, 0.5703, 0.8271], ["O", 0.3647, 0.7313, 0.3276], ["O", 0.704, 0.3918, 0.5582], ["O", 0.8546, 0.2169, 0.5737], ["O", 0.9943, 0.0293, 0.5132], ["O", 0.1891, 0.249, 0.4375], ["O", 0.6987, 0.9314, 0.7455], ["O", 0.524, 0.5891, 0.2863], ["O", 0.7341, 0.8829, 0.29], ["O", 0.3982, 0.6974, 0.4959], ["O", 0.4321, 0.9425, 0.4447], ["O", 0.7783, 0.3193, 0.4613], ["Ga", 0.4155, 0.9549, 0.5468], ["O", 0.6665, 0.7589, 0.4778], ["Ga", 0.6949, 0.3833, 0.4117], ["O", 0.1403, 0.0343, 0.6084], ["Ga", 0.4909, 0.0649, 0.6639], ["O", 0.8898, 0.9851, 0.6009], ["Ga", 0.3454, 0.7318, 0.6367], ["Ga", 0.7511, 0.3772, 0.6778], ["O", 0.9354, 0.4388, 0.6569], ["O", 0.329, 0.2043, 0.8403], ["O", 0.3156, 0.4269, 0.8236], ["O", 0.6715, 0.2085, 0.6436], ["Ga", 0.0907, 0.067, 0.4538], ["Ta", 0.2787, 0.508, 0.746], ["H", 0.5392, 0.5933, 0.2512], ["H", 0.9133, 0.1973, 0.279], ["H", 0.9303, 0.5038, 0.1995], ["H", 0.6683, 0.0423, 0.1937], ["H", 0.0579, 0.3885, 0.8988], ["H", 0.6503, 0.863, 0.8715], ["H", 0.3285, 0.5018, 0.8466], ["H", 0.0616, 0.2152, 0.921]]}, "definitions": "The barrier for holes is the channel's valence edge less the insulator's, and that for electrons is the insulator's conduction edge less the channel's. By our own rule, the glass's valence edge passes over one filled level for every 20 anions, which in oxides usually puts it 0.2 to 0.7 eV under the highest, and with nitrogen can put it further. Its conduction edge passes over up to as many empty levels that are spread over fewer than ten atoms.", "run_times": ["r²SCAN and HSE06 on the channel in our DFT code, 2 runs (3 to 12 atoms): 22 to 28 s each on 16 vCPUs (AMD EPYC, Intel Xeon).", "melt, quench and vibrations of the glass with PET-MAD, 6 runs (119 atoms): 1,304 to 4,100 s each on 4 vCPUs (AMD EPYC, Intel Xeon).", "r²SCAN relaxation of the glass in our DFT code, 6 runs (119 atoms): 457 to 924 s each on 16 vCPUs (AMD EPYC, Intel Xeon).", "levels of the glass in our DFT code, once with HSE06 and twice with dielectric-dependent PBE0, 6 runs (119 atoms): 410 to 1,255 s each on 16 vCPUs (AMD EPYC, Intel Xeon).", "melt and quench of the film with PET-MAD, 16 runs (136 atoms): 1,053 to 2,653 s each on 4 vCPUs (AMD EPYC, Intel Xeon).", "relaxation of the sheet on the film with PET-MAD and D3, 16 runs (172 atoms): 337 to 1,108 s each on 4 vCPUs (AMD EPYC, Intel Xeon).", "r²SCAN+rVV10 relaxation of the stack in our DFT code, 16 runs (172 atoms): 67 to 192 s each on 16 vCPUs (AMD EPYC, Intel Xeon)."]}